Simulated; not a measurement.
{"formula": "Bi2Te2O7", "space_group": "C2/m", "property": "electric field gradients and quadrupole couplings", "method": {"name": "r²SCAN", "program": "dft", "known_error": "In our tests on 74 crystals, 83 quadrupole couplings of various elements lay typically 10% from the measured ones, and within 25% four times in five, though small ones can be far off."}, "notes": ["The gradients are for atoms at rest. Vzz is the tensor's principal value of largest size. A coupling is the size of eQVzz/h, for the isotope's tabulated quadrupole moment Q (Stone, IAEA, INDC(NDS)-0833, 2021, and for Bi arXiv:2503.19488). A site's number counts its element's sites in the structure's order. The gradients are calculated with harder PAW data than usual, which can change the gradients at elements other than Bi by about a tenth.", "Spin–orbit coupling is left out, which can move the gradients at and beside Bi and Te. In our tests it moved some heavy elements' by next to nothing, and Bi's in Bi₂Se₃ by over half.", "The remaining notes are on the crystal's structure and ground state.", "With spin–orbit coupling a gap in r²SCAN is usually too narrow, so it needn't be nearer the real one than the gap without."], "values": {"sites": {"Bi": {"Vzz_1e21_V_per_m2": -58.1, "asymmetry": 0.42, "Vzz_axis": "along b", "isotope": "209Bi", "quadrupole_coupling_size_MHz": 593, "highest_NQR_line_MHz": 97.4}, "Te": {"Vzz_1e21_V_per_m2": -50.5, "asymmetry": 0.47}, "O1": {"Vzz_1e21_V_per_m2": 13.0, "asymmetry": 0.02, "isotope": "17O", "quadrupole_coupling_size_MHz": 8.05, "highest_NQR_line_MHz": 2.42}, "O2": {"Vzz_1e21_V_per_m2": -7.37, "asymmetry": 0.24, "isotope": "17O", "quadrupole_coupling_size_MHz": 4.56, "highest_NQR_line_MHz": 1.35}, "O3": {"Vzz_1e21_V_per_m2": 9.72, "asymmetry": 0.26, "isotope": "17O", "quadrupole_coupling_size_MHz": 6.02, "highest_NQR_line_MHz": 1.78}}}, "structure": {"cell": {"a": 8.161, "b": 7.837, "c": 5.853, "beta": 98.38}, "sites": [["Bi", "4g", 0, 0.277, 0], ["Te", "4i", 0.2463, 0, 0.5756], ["O", "2c", 0, 0, 0.5], ["O", "4i", 0.4999, 0, 0.2273], ["O", "8j", 0.2331, 0.1877, 0.7768]], "relaxed_in": "r²SCAN", "starting_structure": "a calculated one from the Alexandria database"}, "ground_state": {"method": "r²SCAN", "program": "dft", "energy_above_hull_meV_per_atom": 52, "magnetic_order": "none"}, "notes_on_the_results": {"notes": ["By Löwdin's projections, Bi's p orbital along the axis of Vzz holds 0.66 electrons, and the two across it 0.50 each on average. These counts move charge from anions to cations, so they compare only between sites with like neighbours, and to about 0.03 electron. In our tests an imbalance of under 0.2 electron followed the gradient poorly.", "The remaining notes are on the crystal's structure and ground state.", "The crystal lies 52 meV per atom above another structure of this formula, one from the Materials Project in space group Pbcn.", "Without spin–orbit coupling, a wide gap in r²SCAN of an oxide of Bi is typically within about 10% of the measured edge of absorption."]}, "run_times": {"this_property": ["r²SCAN single point with electric field gradients (11 atoms, 240 k-points, 800 eV cutoff): 30 s on 4 vCPUs (AMD EPYC).", "r²SCAN single point (11 atoms, 240 k-points): 21 s on 4 vCPUs (AMD EPYC).", "Together these used 3.4 vCPU-minutes."]}}